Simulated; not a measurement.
{"formula": "BiCrO3", "space_group": "Pnma", "property": "a calculation that gave no result", "of": {"calculation": "quasi-harmonic phonons", "settings": {"functional": "r2SCAN+U", "axes": true}}, "method": {"name": "quasi-harmonic phonons, for the crystal as relaxed in r²SCAN+U (U = 1 eV on Cr)", "program": "dft"}, "notes": ["The remaining notes are on the crystal's structure and ground state.", "The measured crystal that matches it was made under high pressure, and may be only metastable at normal pressure.", "In our tests on oxides, the gap in r²SCAN with a U missed measured ones by 0.5 eV on average, and was about as often too wide as too narrow.", "With spin–orbit coupling a gap in r²SCAN+U is usually too narrow, so it needn't be nearer the real one than the gap without.", "r²SCAN+U can choose the wrong magnetic order, or give one to a crystal that really has none."], "structure": {"cell": {"a": 5.574, "b": 7.741, "c": 5.404}, "sites": [["Bi", "4c", 0.0479, 0.25, 0.4921], ["Cr", "4a", 0, 0, 0], ["O", "4c", 0.4764, 0.25, 0.5879], ["O", "8d", 0.2033, 0.5425, 0.6999]], "relaxed_in": "r²SCAN+U (U = 1 eV on Cr)", "starting_structure": "a measured one from the Crystallography Open Database"}, "ground_state": {"method": "r²SCAN+U", "program": "dft", "energy_above_hull_meV_per_atom": 20, "magnetic_order": "antiferromagnetic"}, "notes_on_the_results": {"notes": ["The expansion isn't settled, since at the volume that the crystal has at rest there is an imaginary mode of 9i cm⁻¹ at q = (0, 1/2, 1/2), which has 78% of its kinetic energy on Bi. The energy's lowest curvature along any of the modes is −0.019 eV/Å², which here the atoms' finite shifts or the k-points could feign, so whether the crystal is unstable isn't known. Also, its wavevectors have to be checked by a finer set, which would probably take longer than a run is given here. Wavevectors q are in the reciprocal axes of the conventional cell."]}, "run_times": {"this_calculation": ["The learned potential PET-OMat, relaxation, and quasi-harmonic phonons in supercells (20-atom unit cell): 4.8 min on 4 vCPUs (AMD EPYC).", "The learned potential PET-OMat, search for soft phonons and shears in small supercells, with nothing relaxed (20-atom unit cell, 8 irreducible q-points): 38 s on 4 vCPUs (AMD EPYC).", "The learned potential PET-MAD, search for soft phonons and shears in small supercells, with nothing relaxed (20-atom unit cell, 8 irreducible q-points): 53 s on 4 vCPUs (AMD EPYC).", "r²SCAN+U single point, 228 runs (spin-polarised): from 8 s (20 atoms, 96 k-points) to 2.6 min (40 atoms, 4×4×4 k-mesh) on 16 vCPUs, summing to 5.4 h.", "Together these used 86 vCPU-hours."]}}